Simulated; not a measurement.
{"formula": "FeCoGaAl", "space_group": "Pmmm", "property": "Bader charges", "method": {"name": "r²SCAN, with Bader's analysis of the density", "program": "our DFT code", "known_error": "In our tests on over 100 crystals, our DFT code's and VASP's mean charges of an element differed by 0.01 e in the median, and by about 0.3 e at most, in perchlorates, where our DFT code's match a calculation with all the electrons."}, "notes": ["A Bader charge is not an oxidation state: in a salt it's usually smaller, and in an alloy it also counts how the atoms share the space.", "Our own script averages the atoms' charges, and gives any maximum of the density on a bond between two like atoms of a non-metal or metalloid to those atoms.", "Electrons between the atoms, as in an electride, count as an atom's unless the density has a maximum there.", "The remaining notes are on the crystal's structure and ground state.", "r²SCAN puts the magnetic metals Cr, Fe and Co too low in energy beside many of their compounds, so one that has been made can seem unstable, most of all where that element is among its competing phases.", "r²SCAN can give a metal moments that are too large, or that the real one lacks, and can choose the wrong order."], "values": {"mean_charges_e": {"Fe": -0.88, "Co": -0.98, "Ga": 0.03, "Al": 1.84}, "mean_basin_volumes_Å3": {"Fe": 14.8, "Co": 14.7, "Ga": 12.6, "Al": 5.8}}, "structure": {"cell": {"a": 2.943, "b": 4.062, "c": 4.007}, "sites": [["Fe", "1a", 0, 0, 0], ["Co", "1g", 0, 0.5, 0.5], ["Ga", "1f", 0.5, 0.5, 0], ["Al", "1d", 0.5, 0, 0.5]], "relaxed_in": "r²SCAN", "starting_structure": "a calculated one from the Alexandria database"}, "ground_state": {"method": "r²SCAN", "program": "our DFT code", "energy_above_hull_meV_per_atom": 119, "magnetic_order": "ferrimagnetic"}, "run_times": {"this_property": ["Our DFT code, r²SCAN single point with Bader charges (4 atoms, 4,224 k-points, spin-polarised): 40 s on 16 vCPUs (AMD EPYC)."]}}